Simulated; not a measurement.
{"material": "amorphous Zr₅₄Hf₃₈Ba₈ oxide", "nominal_atomic_percent": {"Ba": 2.74, "Hf": 13.01, "O": 65.75, "Zr": 18.49}, "how_its_cells_were_made": "The learned potential PET-MAD-S 1.6 cooled 6 melts of about 100 atoms (starting temperature 4300 to 4500 K) at 94 to 99 K/ps, with its pressure corrected to DFT's, to 45% of their starting temperature, and then to 300 K in a few ps. VASP, in r²SCAN+rVV10 without spin, then relaxed each glass's atoms and volume at 0 K. Springs kept the hot anions from pairing. So fast a quench leaves more disorder than a real glass has, and the composition may really crystallise or unmix.", "cell": "Number 6 of 6. One cell's values scatter about the glass's.", "atoms_in_the_cell": {"Ba": 2, "Hf": 13, "O": 66, "Zr": 19}, "structure": {"method": "A learned potential's quench, last relaxed in r²SCAN+rVV10 by our DFT code.", "cubic_cell_side_angstrom": 10.981, "positions_angstrom": {"Ba": [[0.39, 5.9, 8.45], [3.96, 7.7, 10.12]], "Hf": [[7.48, 7.17, 0.96], [1.24, 6.02, 1.39], [10.22, 9.68, 1.85], [7.35, 8.79, 4.05], [4.4, 7.35, 3.26], [3.29, 2.33, 2.93], [8.21, 9.34, 9.73], [4.81, 4.57, 8.32], [3.79, 7.76, 6.47], [6.16, 1.26, 4.2], [1.77, 5.96, 4.71], [5.12, 4.5, 4.69], [10.16, 8.81, 5.66]], "O": [[3.61, 8.82, 4.55], [3.42, 1.71, 10.04], [0.44, 5.18, 3.17], [7.6, 8.21, 7.9], [5.13, 5.46, 2.82], [6.08, 8.25, 5.5], [8.77, 7.59, 10.5], [1.45, 1.7, 3.41], [2.96, 3.81, 4.51], [6.8, 4.71, 7.7], [4.72, 9.61, 7.19], [8.97, 1.87, 10.04], [0.51, 2.17, 6.36], [10.15, 0.81, 1.75], [4.08, 0.73, 4.32], [3.85, 8.85, 1.9], [6.3, 10.42, 3.25], [1.65, 9.17, 10.01], [6.97, 3.13, 5.02], [4.21, 10.27, 10.53], [6.47, 8.84, 0.02], [2.32, 9.27, 7.13], [2.75, 4.18, 8.21], [10.3, 10.04, 3.83], [4.32, 4.3, 10.21], [9.13, 4.82, 4.32], [10.57, 8.13, 7.46], [3.94, 6.26, 4.98], [6.26, 0.77, 0.46], [4.64, 3.63, 6.48], [0.5, 3.2, 9.15], [6.18, 7.98, 2.5], [3.08, 1.39, 7.09], [8.2, 9.92, 5.51], [8.7, 8.32, 2.53], [0.31, 7.43, 4.6], [7.66, 1.62, 2.94], [9.26, 5.32, 6.92], [10.73, 10.61, 6.49], [9.98, 2.44, 4.14], [8.25, 5.7, 2.13], [2.13, 5.86, 10.59], [9.29, 3.21, 1.58], [3.28, 3.63, 1.46], [8.65, 10.26, 0.59], [6.78, 10.67, 8.81], [5.22, 2.88, 3.3], [6.86, 3.36, 1.17], [4.69, 6.56, 7.86], [2.1, 6.76, 6.54], [8.96, 2.45, 7.18], [9.74, 10.36, 8.98], [5.77, 2.53, 8.65], [10.9, 7.48, 1.67], [6.58, 5.71, 5.16], [0.85, 4.61, 5.96], [1.42, 1.82, 0.6], [2.6, 6.59, 2.76], [6.29, 0.84, 6.2], [8.7, 7.44, 5.01], [1.77, 10.6, 4.83], [3.64, 0.53, 1.82], [1.09, 0.55, 9.12], [5.96, 6.14, 0.25], [1.27, 10.08, 1.64], [0.68, 4.18, 0.77]], "Zr": [[10.02, 3.73, 5.81], [0.06, 0.79, 4.83], [6.71, 9.79, 6.95], [8.3, 1.42, 0.87], [7.59, 6.37, 6.7], [3.38, 10.76, 6.11], [5.51, 9.99, 1.33], [0.68, 9.65, 8.34], [5.25, 4.42, 1.04], [10.36, 1.65, 8.67], [0.15, 2.61, 1.99], [6.97, 2.7, 7.05], [2.23, 3.5, 10.41], [9.76, 6.52, 3.34], [2.7, 10.19, 3.06], [2.24, 0.08, 10.81], [5.26, 0.89, 9.71], [8.03, 3.69, 3.01], [2.4, 3.17, 6.52]]}}, "density": {"method": "The volume that VASP's r²SCAN+rVV10 gave after the learned potential's quench.", "known_error": "It was 4% from the measured density (root mean square) in 45 oxide glasses and dense films.", "g_per_cm3": 6.75}, "thermal_conductivity": {"method": "Calculated by the harmonic theory of Allen and Feldman, in r²SCAN+rVV10 without spin, by our plane-wave PAW DFT code. That relaxed the cell's atoms again at its volume, to 0.003 eV/Å, and found its force constants by perturbation theory, at 500 eV and Γ. They were interpolated to 4×4×4 wavevectors, with the long-ranged forces of the Born charges. A mode's diffusivity sums its couplings to the others by the heat flux, and we gave that sum's delta function a Gaussian's standard deviation of 1.1 meV, which is four spacings of the lower half of the modes. The modes have Bose–Einstein statistics, and the structure is frozen at every temperature. Anharmonicity, the long free paths of sound waves, any electrons' heat and a film's interfaces are left out.", "known_error": "It usually reads low, and it failed its check on films. For about 55 bulk oxide glasses at room temperature, it gave a median 0.8 of the measured value, and 0.65 to 1.1 for eight in ten. About a quarter of those were measured as diffusivities, which we multiplied by our own heat capacities. For 19 oxide and nitride films the median was 0.8 too, but that range was 0.5 to 1.6, and it predicted the changes between one laboratory's films no better than assuming none. In–Zn and In–Ga–Zn oxides read 0.45 to 0.75, and no oxide of Hf or Zr could be checked. Other temperatures are nearly unchecked, and the cold values can be much lower still, as Si₃N₄'s was at 100 K.", "at_300_k_w_per_m_k": 0.847, "along_x_y_and_z_at_300_k_w_per_m_k": [0.907, 0.864, 0.77], "by_temperature_w_per_m_k": {"100 K": 0.428, "150 K": 0.59, "200 K": 0.707, "250 K": 0.789, "300 K": 0.847, "400 K": 0.918, "500 K": 0.958, "600 K": 0.981}}, "dielectric_response": {"method": "Perturbation theory in r²SCAN+rVV10 by our DFT code, on a shifted 2×2×2 mesh, with the ions' part from the harmonic modes at Γ. One soft mode can dominate that part in a cell.", "known_error": "These weren't themselves checked against measurements. In 356 oxide cells both constants were a median 2% above those of a method in VASP, whose static constant erred by about 25% against measured oxides. That one was 1.6 to 1.8 times too high for five of nine films with much La or Zr, and only 0.4 to 0.6 of the four highest measured constants, those of Nb₂O₅, SrTa₂O₆, LaLuO₃ and a bismuth borate.", "electronic_dielectric_constant": 4.36, "static_dielectric_constant": 20.7, "mean_born_charges_e": {"Ba": 2.95, "Hf": 4.91, "O": -2.51, "Zr": 5.06}}, "run_times": ["r²SCAN+rVV10 relaxation, perturbation theory with a field and Allen–Feldman sums in our DFT code (100 atoms): 859 s on 16 vCPUs (AMD EPYC)."]}